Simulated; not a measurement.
{"formula": "Bi2Te3", "space_group": "R-3m", "property": "relaxed structure and ground state", "method": {"name": "PBE0", "program": "dft", "in_general": "The crystal is relaxed with density functional theory in a plane-wave PAW code, using PBE0, a hybrid functional with a quarter of exact exchange, with spin. DFT starts from a learned potential's guess (PET-MAD or PET-OMat) where that lies near the starting structure, and from the starting structure too where the guess goes far. A few collinear magnetic orders are tried wherever a moment survives, and the relaxation keeps the starting symmetry unless such an order lowers it. All this is at 0 K, for perfectly ordered crystals, without zero-point energy, spin–orbit coupling, a Hubbard U or long-range dispersion forces. Here r²SCAN relaxes each crystal first and searches its magnetic orders. PBE0 then relaxes it again on a coarser k-mesh, and its energy is corrected to the usual mesh by the change that r²SCAN shows between the two. In HSE06, where we tested it, that leaves an error of about 2 meV per atom in an insulator, and up to 20 in a metal. Where both functionals give a crystal no moments and a gap of over 0.15 eV, and r²SCAN shows that the coarser mesh displaces its structure, that is corrected in the same way.", "caveats": ["Here k is in the reciprocal axes of the conventional cell. PBE0 is meant for wide gaps. In our tests, those that it put under 5 eV were 0.5 eV too wide on average, though ZnO's and AgCl's were a little too narrow.", "Spin–orbit coupling, which is left out, may narrow or close this gap. In our tests on 266 insulators with bismuth, pooled over methods from PBE and r²SCAN to hybrids and G₀W₀, it took 0.45 eV off the gap in the median, and up to 1.7."]}, "structure": {"cell": {"a": 4.385, "c": 32.779}, "sites": [["Bi", "6c", 0, 0, 0.3957], ["Te", "3a", 0, 0, 0], ["Te", "6c", 0, 0, 0.2192]], "relaxed_in": "PBE0", "starting_structure": "a measured one from the Crystallography Open Database", "before_relaxation": {"space_group": "R-3m", "cell": {"a": 4.395, "c": 30.44}, "sites": [["Bi", "6c", 0, 0, 0.4005], ["Te", "3a", 0, 0, 0], ["Te", "6c", 0, 0, 0.2097]]}}, "values": {"volume_Å3_per_atom": 36.39, "density_g_per_cm3": 7.31, "formation_energy_eV_per_atom": -0.26, "band_gap_eV": 1.68, "least_direct_gap_eV": 1.71, "magnetic_order": "none"}, "measured": ["Measured at an unlisted temperature: a = 4.395 Å and c = 30.440 Å (Feutelais et al., Materials Research Bulletin, 1993; COD 9012064). The relaxed volume is 7.2% larger. In the measured cell, the relaxed fractional coordinates put every atom within 0.29 Å of its measured place."], "notes_on_the_results": {"notes": ["Relaxed Bi₂Te₃: space group R-3m, 5 atoms in the primitive cell, 36.39 Å³ per atom, 7.31 g/cm³", "Neighbours: Bi has 6 Te (3 at 3.05 and 3 at 3.25 Å) [BiTe₆ octahedron, angles 85 to 92°]. Te1 has 6 Bi at 3.25 Å. Te2 has 3 Bi at 3.05 Å.", "The strongest bonds, judged by their lengths, form layers, and the shortest contact between those is Te–Te at 4.27 Å.", "DFT ends in this structure both from the starting structure and from a learned potential's guess. Those two relaxations were in r²SCAN, from whose result PBE0 went on.", "Formation energy: −0.260 eV per atom, from rhombohedral Bi (space group R-3m) and trigonal Te (space group P3_121).", "Magnetism: no moments.", "r²SCAN had relaxed the crystal to 36.55 Å³ per atom.", "Band gap (PBE0): 1.68 eV, indirect, from a point near k = (0, 0.13, 1.26) to Γ. The least direct gap is 1.71 eV, at Γ. Spin–orbit coupling, which is left out, may narrow or close this gap. In our tests on 266 insulators with bismuth, pooled over methods from PBE and r²SCAN to hybrids and G₀W₀, it took 0.45 eV off the gap in the median, and up to 1.7. On this structure r²SCAN's gap is 0.99 eV, and its least direct gap is 1.01 eV. Here k is in the reciprocal axes of the conventional cell. PBE0 is meant for wide gaps. In our tests, those that it put under 5 eV were 0.5 eV too wide on average, though ZnO's and AgCl's were a little too narrow."]}, "run_times": {"this_calculation": ["r²SCAN single point, 4 runs (5 atoms): from 2 s (50 k-points) to 12 s (50 k-points, spin-polarised) on 4 vCPUs (Intel Xeon), summing to 29 s.", "r²SCAN relaxation, 4 runs (5 atoms): from 12 s (50 k-points, 6 steps) to 49 s (121 k-points, 11 steps) on 4 vCPUs (Intel Xeon), summing to 2.6 min.", "PBE0 relaxation (5 atoms, 50 k-points, 7 steps): 5.1 min on 16 vCPUs (Intel Xeon).", "r²SCAN single point with band energies, 5 runs (5 atoms, 64 k-points): from 4 s (bands at 30 k-points) to 10 s (bands at 48 k-points) on 4 vCPUs (Intel Xeon), summing to 31 s.", "PBE0 single point with band energies (5 atoms, 100 k-points, bands at 3 k-points): 51 s on 16 vCPUs (Intel Xeon).", "Together these used 1.8 vCPU-hours."]}}